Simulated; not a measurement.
{"title": "Si in place of Ge, by its depth in Ge(001)-2×1", "sort": "surface segregation", "process": "epitaxy on Ge from the vapour, or its doping, pretreatment or contamination", "equation": "Si (deep) + Ge (shallow) → Si (shallow) + Ge (deep)", "surface": "Ge(001)-2×1: rows of dimers, four to a cell. It is clean.", "series": [{"series": "surface segregation, as the dopant changes (crystal: Ge; face: (001)-2×1; cover: none; in a cell of four dimers)", "what_changes": "the dopant", "here": "Si"}, {"series": "surface segregation, as the crystal changes (dopant: Si; face: (001)-2×1; cover: none)", "what_changes": "the crystal", "here": "Ge, in a cell of four dimers"}, {"series": "surface segregation, as the face changes (dopant: Si; crystal: Ge; cover: none)", "what_changes": "the face", "here": "(001)-2×1, in a cell of four dimers"}, {"series": "surface segregation, as the cover changes (dopant: Si; crystal: Ge; face: (001)-2×1; in a cell of four dimers)", "what_changes": "the cover", "here": "none"}, {"series": "surface segregation, as the strain changes (dopant: Si; crystal: Ge; face: (001)-2×1; cover: none; in a cell of four dimers)", "what_changes": "the strain", "here": "none"}], "method": {"slab": "The slab has 14 atomic layers, and was built at the bulk's r²SCAN+rVV10 lattice constants. Its lowest two layers are held, as is the underside's ending of H. The top's reconstruction and cover were chosen, and weren't tested against others. The dopant was relaxed from the lattice's sites. No other form, such as an interstitial, was searched for. For this record DFT relaxed all but the 32 held atoms of the slab's 128 (Ge₁₁₁SiH₁₆), in a periodic cell of 11.31 by 11.31 Å at 90° (1.28 nm²) that is 32.5 Å high.", "dft": "Plane-wave PAW DFT in our DFT code, with a cutoff of 510 eV (around which the plane waves fade out), a 2×2 mesh of k-points shifted from Γ by 0.5 and 0.5 of a step, Gaussian smearing of 0.02 eV and a dipole correction. Structures were converged on r²SCAN+rVV10's own forces, to 0.03 eV/Å unless a doubt says otherwise, by our optimiser, in which a learned potential only chooses the next point. Each energy is then a single point with a search for lower electronic states, magnetic ones included. The values in HSE06-D3(BJ), rev-vdW-DF2 and RPBE are such single points on r²SCAN+rVV10's structures, and not those methods' own minima or saddles. RPBE has no dispersion term, so can put a state that dispersion binds, as it does a large adsorbed molecule, far too high.", "search": "Each slab was relaxed by DFT from the built lattice, with no search for rebuilt forms, so a lower form may exist."}, "known_errors": ["This sort of step missed our check against measurements. Against 6 measured segregation enthalpies on Si(001) and Ge(001), r²SCAN+rVV10 was off by 0.29 eV on average (53% of their mean size), and too low in 4. On the same structures the error was 0.30 eV (53%) in HSE06-D3(BJ), 0.26 eV (47%) in rev-vdW-DF2, 0.28 eV (51%) in RPBE. Of 9 differences over 0.3 eV between those cases, r²SCAN+rVV10 had the right sign in 8, and was off by 0.39 eV (72%) on average. The references are all one laboratory's, from growth that may not have reached equilibrium, and no compound was checked.", "On our structures, mostly of non-metals, VASP's single points repeated 133 of r²SCAN+rVV10's barriers to 0.008 eV on average (1% of their mean size), and 159 reaction energies to 0.012 eV (1%). A finer k-mesh moved such values by under 0.01 eV on average (under 1%), and by 0.17 eV at most.", "Segregation energies can depend more on the k-mesh than that average, where the dopant gives a carrier. A dopant can also give its carrier to the surface's own states, and its energy then needn't have levelled off by the deep reference's layer.", "Energies are electronic ones, extrapolated to no smearing, with no zero-point, thermal or entropy terms and no spin–orbit coupling. They hold for this slab and coverage, and the slab's size wasn't varied for this case."], "values": [{"quantity": "segregation energy to the top atomic layer", "definition": "The neutral slab's energy with the Si atom there, less that with it in the ninth atomic layer, so it's negative where the shallower site is favoured. There is one Si atom to 128 Å² of the face, so neither state is the dilute bulk's.", "eV": {"r²SCAN+rVV10": 0.23, "HSE06-D3(BJ)": 0.22, "rev-vdW-DF2": 0.25, "RPBE": 0.26}, "agreement": "The slab's 3 methods with dispersion agree on the sign, and span 0.03 eV, or 13% of r²SCAN+rVV10's value. RPBE, without dispersion, has the same sign as r²SCAN+rVV10."}, {"quantity": "segregation energy to the second atomic layer", "definition": "As for the value before, at this site.", "eV": {"r²SCAN+rVV10": 0.05, "HSE06-D3(BJ)": 0.06, "rev-vdW-DF2": 0.07, "RPBE": 0.06}, "agreement": "The slab's 3 methods with dispersion agree on the sign, and span 0.02 eV. RPBE, without dispersion, has the same sign as r²SCAN+rVV10."}, {"quantity": "segregation energy to the third atomic layer (between the dimer rows)", "definition": "As for the value before, at this site.", "eV": {"r²SCAN+rVV10": 0.03, "HSE06-D3(BJ)": 0.04, "rev-vdW-DF2": 0.04, "RPBE": 0.04}, "agreement": "The slab's 3 methods with dispersion agree on the sign, and span 0.01 eV."}, {"quantity": "segregation energy to the third atomic layer (under a dimer row)", "definition": "As for the value before, at this site.", "eV": {"r²SCAN+rVV10": -0.01, "HSE06-D3(BJ)": -0.03, "rev-vdW-DF2": -0.01, "RPBE": -0.02}, "agreement": "The slab's 3 methods with dispersion agree on the sign, and span 0.02 eV."}, {"quantity": "segregation energy to the fourth atomic layer (between the dimer rows)", "definition": "As for the value before, at this site.", "eV": {"r²SCAN+rVV10": 0.04, "HSE06-D3(BJ)": 0.04, "rev-vdW-DF2": 0.04, "RPBE": 0.04}, "agreement": "The slab's 3 methods with dispersion agree on the sign, and span 0.00 eV. RPBE, without dispersion, has the same sign as r²SCAN+rVV10."}, {"quantity": "segregation energy to the fourth atomic layer (under a dimer row)", "definition": "As for the value before, at this site.", "eV": {"r²SCAN+rVV10": -0.03, "HSE06-D3(BJ)": -0.03, "rev-vdW-DF2": -0.03, "RPBE": -0.03}, "agreement": "The slab's 3 methods with dispersion agree on the sign, and span 0.00 eV."}, {"quantity": "segregation energy to the sixth atomic layer", "definition": "As for the value before, at this site.", "eV": {"r²SCAN+rVV10": 0.0, "HSE06-D3(BJ)": 0.0, "rev-vdW-DF2": 0.0, "RPBE": 0.0}, "agreement": "The slab's 3 methods with dispersion span 0.00 eV."}], "states": {"about": "All of these are r²SCAN+rVV10's, unless a key names another method. An atom's number is its place in the cell, and a bonded neighbour is any atom within about 1.3 times the sum of the covalent radii, which at a saddle can be a mere contact. Bader's charges are left out where their basins were doubtful, and on a slab with covalent bonds between like atoms, where their signs can mislead. Löwdin's are on another scale, and are too positive by the electrons that their orbitals miss, as their mean shows. A slab's gap and edges are those of the whole thin slab at its k-points, surface states and underside included, so they aren't the material's own. Those points omit Γ, so they can overstate even the slab's gap, and serve only to compare states. The dipole is the whole cell's, and is positive where its positive end is on top.", "each": [{"state": "Si in the top atomic layer", "formula": "Ge₁₁₁SiH₁₆", "forms_relaxed_by_dft": 2, "bonded_neighbours_Å": {"Si6": "Ge12 2.38, Ge13 2.38, Ge8 2.46"}, "loewdin_charges_e": {"Si6": 0.27, "mean of all atoms": 0.03}, "gap_eV": {"r²SCAN+rVV10": 0.19, "HSE06-D3(BJ)": 0.5}, "band_edges_from_the_vacuum_eV": {"r²SCAN+rVV10": {"highest_filled": -4.81, "lowest_empty": -4.62}, "HSE06-D3(BJ)": {"highest_filled": -4.89, "lowest_empty": -4.39}}, "dipole_e_Å": -0.08, "positions_Å": "Si6 6.38 6.36 24.70; Ge8 8.00 7.98 25.58; Ge12 7.21 4.24 24.02; Ge13 4.26 7.19 24.02"}, {"state": "Si in the second atomic layer", "formula": "Ge₁₁₁SiH₁₆", "forms_relaxed_by_dft": 4, "bonded_neighbours_Å": {"Si12": "Ge6 2.39, Ge20 2.43, Ge22 2.44, Ge4 2.47"}, "loewdin_charges_e": {"Si12": 0.11, "mean of all atoms": 0.03}, "gap_eV": {"r²SCAN+rVV10": 0.2, "HSE06-D3(BJ)": 0.52}, "band_edges_from_the_vacuum_eV": {"r²SCAN+rVV10": {"highest_filled": -4.8, "lowest_empty": -4.59}, "HSE06-D3(BJ)": {"highest_filled": -4.88, "lowest_empty": -4.36}}, "dipole_e_Å": -0.07, "positions_Å": "Ge4 8.88 3.28 25.56; Ge6 6.37 6.31 24.77; Si12 7.25 4.24 23.96; Ge20 5.69 2.85 22.70; Ge22 8.47 5.65 22.40"}, {"state": "Si in the third atomic layer (between the dimer rows)", "formula": "Ge₁₁₁SiH₁₆", "forms_relaxed_by_dft": 2, "bonded_neighbours_Å": {"Si20": "Ge26 2.43, Ge27 2.43, Ge9 2.43, Ge12 2.43"}, "loewdin_charges_e": {"Si20": 0.15, "mean of all atoms": 0.03}, "gap_eV": {"r²SCAN+rVV10": 0.22, "HSE06-D3(BJ)": 0.54}, "band_edges_from_the_vacuum_eV": {"r²SCAN+rVV10": {"highest_filled": -4.79, "lowest_empty": -4.57}, "HSE06-D3(BJ)": {"highest_filled": -4.87, "lowest_empty": -4.34}}, "dipole_e_Å": -0.07, "positions_Å": "Ge9 4.13 1.45 23.96; Ge12 7.20 4.19 23.97; Si20 5.66 2.83 22.66; Ge26 7.03 1.41 21.25; Ge27 4.29 4.24 21.25"}, {"state": "Si in the third atomic layer (under a dimer row)", "formula": "Ge₁₁₁SiH₁₆", "forms_relaxed_by_dft": 2, "bonded_neighbours_Å": {"Si22": "Ge30 2.39, Ge28 2.39, Ge14 2.43, Ge12 2.44"}, "loewdin_charges_e": {"Si22": 0.13, "mean of all atoms": 0.03}, "gap_eV": {"r²SCAN+rVV10": 0.2, "HSE06-D3(BJ)": 0.52}, "band_edges_from_the_vacuum_eV": {"r²SCAN+rVV10": {"highest_filled": -4.78, "lowest_empty": -4.58}, "HSE06-D3(BJ)": {"highest_filled": -4.86, "lowest_empty": -4.35}}, "dipole_e_Å": -0.06, "positions_Å": "Ge12 7.24 4.25 23.94; Ge14 9.74 7.05 23.94; Si22 8.48 5.66 22.39; Ge28 9.85 4.25 21.03; Ge30 7.12 7.07 21.03"}, {"state": "Si in the fourth atomic layer (between the dimer rows)", "formula": "Ge₁₁₁SiH₁₆", "forms_relaxed_by_dft": 2, "bonded_neighbours_Å": {"Si27": "Ge38 2.42, Ge21 2.43, Ge35 2.43, Ge20 2.43"}, "loewdin_charges_e": {"Si27": 0.14, "mean of all atoms": 0.03}, "gap_eV": {"r²SCAN+rVV10": 0.22, "HSE06-D3(BJ)": 0.54}, "band_edges_from_the_vacuum_eV": {"r²SCAN+rVV10": {"highest_filled": -4.79, "lowest_empty": -4.57}, "HSE06-D3(BJ)": {"highest_filled": -4.87, "lowest_empty": -4.34}}, "dipole_e_Å": -0.07, "positions_Å": "Ge20 5.63 2.85 22.65; Ge21 2.86 5.63 22.65; Si27 4.27 4.26 21.22; Ge35 2.91 2.91 19.73; Ge38 5.62 5.62 19.73"}, {"state": "Si in the fourth atomic layer (under a dimer row)", "formula": "Ge₁₁₁SiH₁₆", "forms_relaxed_by_dft": 2, "bonded_neighbours_Å": {"Si30": "Ge40 2.39, Ge22 2.39, Ge24 2.39, Ge38 2.39"}, "loewdin_charges_e": {"Si30": 0.13, "mean of all atoms": 0.03}, "gap_eV": {"r²SCAN+rVV10": 0.22, "HSE06-D3(BJ)": 0.53}, "band_edges_from_the_vacuum_eV": {"r²SCAN+rVV10": {"highest_filled": -4.79, "lowest_empty": -4.57}, "HSE06-D3(BJ)": {"highest_filled": -4.87, "lowest_empty": -4.34}}, "dipole_e_Å": -0.07, "positions_Å": "Ge22 8.46 5.69 22.37; Ge24 5.68 8.47 22.37; Si30 7.09 7.10 21.00; Ge38 5.66 5.66 19.72; Ge40 8.52 8.52 19.73"}, {"state": "Si in the sixth atomic layer", "formula": "Ge₁₁₁SiH₁₆", "forms_relaxed_by_dft": 2, "bonded_neighbours_Å": {"Si44": "Ge52 2.40, Ge36 2.41, Ge38 2.41, Ge54 2.42"}, "loewdin_charges_e": {"Si44": 0.14, "mean of all atoms": 0.03}, "gap_eV": {"r²SCAN+rVV10": 0.22, "HSE06-D3(BJ)": 0.54}, "band_edges_from_the_vacuum_eV": {"r²SCAN+rVV10": {"highest_filled": -4.79, "lowest_empty": -4.57}, "HSE06-D3(BJ)": {"highest_filled": -4.87, "lowest_empty": -4.33}}, "dipole_e_Å": -0.07, "positions_Å": "Ge36 8.40 2.79 19.68; Ge38 5.66 5.61 19.68; Si44 7.05 4.22 18.29; Ge52 5.68 2.85 16.87; Ge54 8.46 5.63 16.93"}, {"state": "Si in the ninth atomic layer", "formula": "Ge₁₁₁SiH₁₆", "forms_relaxed_by_dft": 2, "bonded_neighbours_Å": {"Si70": "Ge59 2.40, Ge77 2.41, Ge76 2.41, Ge62 2.41"}, "loewdin_charges_e": {"Si70": 0.14, "mean of all atoms": 0.03}, "gap_eV": {"r²SCAN+rVV10": 0.22, "HSE06-D3(BJ)": 0.54}, "band_edges_from_the_vacuum_eV": {"r²SCAN+rVV10": {"highest_filled": -4.79, "lowest_empty": -4.57}, "HSE06-D3(BJ)": {"highest_filled": -4.87, "lowest_empty": -4.33}}, "dipole_e_Å": -0.07, "positions_Å": "Ge59 4.26 4.26 15.41; Ge62 7.04 7.04 15.46; Si70 5.66 5.66 14.05; Ge76 7.05 4.27 12.66; Ge77 4.27 7.05 12.66"}]}, "run_times": ["r²SCAN+rVV10 relaxation in our DFT code, with the learned potential PET-MAD choosing the steps, 18 runs (128 atoms): 172 to 641 s each on 16 vCPUs (AMD EPYC, Intel Xeon, Intel Xeon 6975P-C).", "r²SCAN+rVV10 single point in our DFT code, with a search for lower electronic states, 18 runs (128 atoms): 343 to 1,085 s each on 16 vCPUs (AMD EPYC, AMD EPYC 9755, Intel Xeon, Intel Xeon 6975P-C).", "rev-vdW-DF2 single point in our DFT code, with a search for lower electronic states, 8 runs (128 atoms): 226 to 871 s each on 16 vCPUs (AMD EPYC, AMD EPYC 9755, Intel Xeon, Intel Xeon 6975P-C).", "RPBE single point in our DFT code, with a search for lower electronic states, 8 runs (128 atoms): 226 to 667 s each on 16 vCPUs (AMD EPYC, AMD EPYC 9755, AMD EPYC 9R45, Intel Xeon).", "HSE06-D3(BJ) single point in our DFT code, with a search for lower electronic states, 8 runs (128 atoms): 1,025 to 2,193 s each on 32 vCPUs (AMD EPYC 9755, Intel Xeon)."]}